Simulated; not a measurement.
{"formula": "LaTc2Si2B", "space_group": "P4/mmm", "property": "orbital make-up of the electronic states", "method": {"name": "r²SCAN, with Löwdin's projections of the states", "program": "our DFT code", "known_error": "In our tests on 61 crystals, our DFT code and VASP agreed within 0.05 eV on a centre and 1 point on a share nine times in ten, but another choice of orbitals often changes a share by 10 to 60% of itself, and typically moves a centre by 0.1 eV, or by 0.3 for an early metal's d and 0.7 for a metal's p."}, "notes": ["Our DFT code projects the states on free atoms' orbitals, made orthogonal by Löwdin's method, and our own script averages over energy, so counts and shares are approximate.", "A shell's centre is the mean energy of the middle 80% of its filled states, over all its element's atoms, and its marks are the means around their 10% and 90% points. Its count includes its share of the bonds, so a formally empty shell has one too.", "Energies are from the Fermi level, and states are counted down to −12 eV, or −17 for La 5d, Si 3p and B 2p. A shell may have gaps between its marks, so its centre is a mean and needn't be a level. Weight in a distant band can pull a mark far out, and the centre too.", "Densities of states are of both spins, and are converged to about 5%, except beside narrow peaks and in dips. Those at the Fermi level are averaged over about 0.1 eV, so beside a steep edge they take in its tail.", "The rest of the states lies in shells that aren't named, such as most elements' outer s, or in no orbital, as between the atoms. Most metals' empty p shells aren't projected on, so their neighbours' counts and shares take in part of that weight.", "The d shell of La is wide enough to take in part of the neighbours' states, so its weight in the filled states and at the Fermi level can be too high.", "The f shell of La is empty in the free atom, so its count is mixed in from other states, and its weight in the filled states and at the Fermi level depends much on the projection."], "values": {"filled_shells": {"La 5d": {"electrons_per_atom": 2.2, "centre_eV": -3.37, "lower_mark_eV": -8.4, "upper_mark_eV": -0.9}, "La 4f": {"electrons_per_atom": 0.2, "centre_eV": -1.84, "lower_mark_eV": -5.5, "upper_mark_eV": -0.4}, "Tc 4d": {"electrons_per_atom": 6.2, "centre_eV": -2.83, "lower_mark_eV": -6.1, "upper_mark_eV": -0.6}, "Si 3p": {"electrons_per_atom": 2.7, "centre_eV": -3.61, "lower_mark_eV": -7.4, "upper_mark_eV": -1.5}, "B 2p": {"electrons_per_atom": 2.3, "centre_eV": -3.9, "lower_mark_eV": -7.3, "upper_mark_eV": -2.1}}, "states_at_the_fermi_level_per_eV_per_atom": 0.3, "mean_states_per_eV_per_atom_in_ranges_from_the_fermi_level": {"−1.5 to 0 eV": 0.5, "−0.3 to 0 eV": 0.37, "0 to 0.3 eV": 0.42, "0 to 1.5 eV": 0.44}, "shares_at_the_fermi_level_percent": {"Tc 4d": 67, "La 5d": 15, "Si 3p": 10, "La 4f": 2, "B 2p": 1, "the rest": 5}, "states_at_the_fermi_level_per_eV_per_atom_of_its_element": {"La 5d": 0.28, "La 4f": 0.034, "Tc 4d": 0.61, "Si 3p": 0.093, "B 2p": 0.01}}, "structure": {"cell": {"a": 4.232, "c": 5.404}, "sites": [["La", "1a", 0, 0, 0], ["Tc", "2e", 0, 0.5, 0.5], ["Si", "2h", 0.5, 0.5, 0.2424], ["B", "1b", 0, 0, 0.5]], "relaxed_in": "r²SCAN", "starting_structure": "a calculated one from the Alexandria database"}, "ground_state": {"method": "r²SCAN", "program": "our DFT code", "energy_above_hull_meV_per_atom": 0, "magnetic_order": "none"}, "notes_on_the_results": {"notes": ["Within 1.5 eV of the Fermi level the density of states, per eV and atom and averaged over about 0.1 eV, is highest (0.68) at the lower end of that range. Within 1.5 eV of the Fermi level it is lowest (0.26) at −0.05 eV."]}, "run_times": {"this_property": ["Our DFT code, r²SCAN single point with density of states (6 atoms, 567 k-points, 3,072-point k-mesh for the density of states): 54 s on 4 vCPUs (Intel Xeon)."]}}